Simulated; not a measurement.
{"step": "Al(CH3)2* → Al(CH3)* + CH3*", "face": "θ-CuAl₂(001)", "about": "Part of a network of reactions for the thermal atomic layer deposition of CuAl2 on itself. The slab was cut from the crystal at rev-vdW-DF2's lattice (a = 6.044, c = 4.870 Å), and is 7.1 Å thick, with its lowest 55% of atoms held and Al outermost. In rev-vdW-DF2 it had the lowest surface energy of 29 endings of 9 low-index faces that aren't polar, each in its smallest cell, at chemical potentials midway between those of the film's equilibria with its two neighbouring solids. In rev-vdW-DF2's tests of this slab with Cl, CO and an adatom, a finer k-mesh than the energies' moved an energy of adsorption by up to 0.07 eV (5.8%), a wider cell (where the site was the same) by 0.02 eV (1.8%), and more held layers by 0.10 eV (8.0%), where the percentages are of those energies' mean size. The film is taken to be this form of the crystal, though it may grow in another, or be amorphous.", "method": "Plane-wave PAW DFT in our DFT code. rev-vdW-DF2 made the structures and vibrations, from starts that learned potentials proposed, and r²SCAN+rVV10, optB88-vdW and RPBE are single points on those structures. optB88-vdW is close kin to rev-vdW-DF2, so their agreement shows little, and RPBE has no dispersion, so it binds large fragments too weakly. A star marks what is adsorbed. Each fragment is alone in its cell on a clean face, where a film that grows is crowded and rough. Energies are electronic, with no zero-point energy unless they say so. The slab is Al64Cu24, with its lowest 48 atoms held, in a cell of 1.46 nm² by 25 Å, with a dipole correction. Its k-mesh is 3×3 for structures and 3×3 for energies, which are extrapolated from a Gaussian smearing of 0.2 eV. Each energy had a search for lower electronic states. rev-vdW-DF2's also tested for a magnet, and the other methods have spin only where it found one. Wavenumbers are with the slab held still, so by the reduced mass the stretch of a bond to one of its atoms is too low, by up to about half where that atom is much the lighter. Reactants and products are each at their lowest found, and apart, from runs that aren't among those timed here. Atoms count as bonded within 1.22 times the sum of their covalent radii plus 0.1 Å, and hollows of different stacking aren't told apart.", "search": "The learned potential PET-MAD began 18 scans and 40 guesses with the bonds half made, and refined the lowest, which it also tried at 24 other places. Another learned potential climbed from 32 copies of the lowest tops. DFT tried 3 of the lowest paths, and a lower one may exist. Moves between sites and conformers are taken to be faster than the step. One calculator jumped between all these structures, which is the likely cause of any warning on its trajectory's energy.", "known_errors": ["Against 15 barriers of small molecules on Ru, Rh, Ir and NiAl, derived from measurements (three are those of functionals that match molecular beams, one of them RPBE), the mean absolute error was 0.41 eV (46% of the mean size) in rev-vdW-DF2, 0.50 (55%) in r²SCAN+rVV10, 0.35 (39%) in optB88-vdW and 0.16 (18%) in RPBE. On average rev-vdW-DF2 put the 7 from the gas 0.56 eV (77%) too low, the 5 splittings on the surface 0.29 eV (31%) too low and the 3 recombinations 0.28 eV (22%) too high. In rev-vdW-DF2, 29 differences between them of over 0.2 eV (0.87 on average) were 58% off, and 86% had the right sign. So rev-vdW-DF2 missed our pass mark (0.2 eV and 25%, with differences under 50% off and 85% right in sign). RPBE met it. Trends between faces are barely tested. No measured case had a halogen, a precursor or a large ligand, or was on Mo or a silicide.", "In all 26 whole reactions that were checked against tabulated enthalpies (of metal halides, carbonyls and RuO₄), all four methods put the way from the gaseous precursor to the film too far uphill, by a mean 1.6 to 1.9 eV a molecule (47% to 57% of the mean size). Their spread doesn't show this error, and how it's shared among the steps is unknown.", "A random 162 steps were searched again on PET-MAD alone, about three times as hard and from another seed. In rev-vdW-DF2 its top was over 0.1 eV lower (about 14% of a typical barrier) in 24, and that much higher in 11. Only 10 of the lower ones were converged saddles that lead to the products, and those were at most 0.5 eV lower.", "As a test of the program alone, VASP made r²SCAN+rVV10 single points on the same structures for 1099 steps of smaller fragments without spin. Its barriers differed from our DFT code's by a mean 0.004 eV (0.6% of their mean size), and by at most 0.03."], "outcome": "The top is a saddle that was converged on DFT's forces, with a negative curvature along its mode. DFT relaxations from its two sides gave the structures before and after it. Those could stop at 0.05 eV/Å, so either may be a shelf and no true minimum.", "top_above_the_reactants_eV": {"rev-vdW-DF2": 0.08, "r²SCAN+rVV10": 0.15, "optB88-vdW": 0.06, "RPBE": 0.05, "range": "0.10 eV, of values near zero (0.09 eV without RPBE)"}, "reaction_energy_eV": {"rev-vdW-DF2": -0.16, "r²SCAN+rVV10": -0.07, "optB88-vdW": -0.19, "RPBE": -0.34, "range": "0.27 eV, 142% of their mean size (0.12 eV without RPBE)", "signs": "agree"}, "rates": {"about": "By transition-state theory, at kT/h over the highest in free energy of the top and the two sides, with no tunnelling, diffusion or count of equivalent paths. Where two fragments meet, a constant is per site, and is to be multiplied by both coverages. The adsorbate's atoms vibrate harmonically on a rigid slab, with imaginary modes and those under 50 cm⁻¹ raised to that, which understates the entropy of what is loosely bound.", "°C": [200, 300, 400], "forward": {"rev-vdW-DF2_zero_point_change_to_the_top_eV": -0.01, "rev-vdW-DF2_prefactor_over_the_top_at_300_°C_per_s": "5.7e+12", "log10_rate_constant_per_s": {"rev-vdW-DF2": [12.0, 12.1, 12.2], "r²SCAN+rVV10": [11.3, 11.6, 11.8], "optB88-vdW": [12.2, 12.3, 12.4], "RPBE": [12.3, 12.4, 12.5], "range": [1.0, 0.8, 0.7], "range_without_RPBE": [0.9, 0.7, 0.6]}}, "backward": {"rev-vdW-DF2_zero_point_change_to_the_top_eV": 0.0, "rev-vdW-DF2_prefactor_over_the_top_at_300_°C_per_s": "2.1e+11", "log10_rate_constant_per_s": {"rev-vdW-DF2": [8.8, 9.2, 9.5], "r²SCAN+rVV10": [9.0, 9.4, 9.7], "optB88-vdW": [8.7, 9.1, 9.4], "RPBE": [7.2, 7.9, 8.4], "range": [1.8, 1.5, 1.3], "range_without_RPBE": [0.3, 0.3, 0.3]}}}, "in_rev-vdW-DF2": {"apart": {"Al(CH3)2*": "Al to 4 Al and 1 Cu; C to 1 Al", "Al(CH3)*": "Al to 4 Al and 1 Cu", "CH3*": "C to 1 Al"}, "along_the_path": {"before": {"eV_against_the_top_on_the_structures_mesh": -0.08, "parting_Al1–C6_Å": 2.14, "bonded": "Al to 4 Al and 1 Cu; C to 1 Al"}, "top": {"eV_against_the_top_on_the_structures_mesh": 0.0, "parting_Al1–C6_Å": 2.68, "bonded": "Al to 4 Al and 1 Cu; C to 1 Al"}, "after": {"eV_against_the_top_on_the_structures_mesh": -0.02, "parting_Al1–C6_Å": 3.18, "bonded": "Al to 4 Al and 1 Cu; C to 1 Al"}}, "at_the_top": {"bonds_to_the_slab_Å": {"Al1–Cu(s)": [2.48], "Al1–Al(s)": [2.6, 2.76, 2.82, 3.01], "C6–Al(s)": [2.06]}, "own_bonds_Å": {"Al1–C2": 1.98, "C2–H3": 1.1, "C2–H4": 1.1, "C2–H5": 1.1, "C6–H7": 1.1, "C6–H8": 1.1, "C6–H9": 1.11}, "bader_charge_e": "not given, as its basins were doubtful", "work_function_eV": {"clean": 4.06, "with_it": 4.06}, "d_band_centre_of_the_bonded_atoms_when_clean_eV": -3.8, "largest_move_of_a_slab_atom_Å": 0.44, "wavenumbers_cm-1": "70i 59 100 103 130 140 169 196 214 414 556 608 630 639 659 1156 1163 1380 1389 1394 1401 2900 2935 2961 3011 3015 3023", "structure_Å": "Al1 0.00 0.00 1.56; C2 0.88 0.06 3.32; H3 0.14 0.25 4.11; H4 1.40 -0.89 3.55; H5 1.63 0.87 3.35; C6 -1.30 -2.18 2.41; H7 -1.76 -1.29 2.87; H8 -0.44 -2.50 3.02; H9 -2.07 -2.97 2.49; Cu(s) 0.14 -0.35 -0.90; Al(s) 1.10 1.96 -0.05; Al(s) 2.26 -1.29 0.05; Al(s) -2.07 0.79 0.21; Al(s) -0.96 -2.38 0.39"}}, "run_times": ["a search for a fragment's poses with the learned potential PET-MAD (97 atoms): 646 s on 16 vCPUs (AMD EPYC).", "a search for a step's saddles with the learned potential PET-MAD (97 atoms): 628 s on 16 vCPUs (AMD EPYC).", "rev-vdW-DF2 search for a saddle and its ends in our DFT code, with the learned potential PET-MAD choosing the steps (97 atoms): 997 s on 16 vCPUs (AMD EPYC).", "rev-vdW-DF2 relaxation of a slab in our DFT code (88 atoms): 45 s on 16 vCPUs (AMD EPYC).", "rev-vdW-DF2 single point on a slab in our DFT code, with a search for lower electronic states, 3 runs (88 to 97 atoms): 29 to 286 s each on 16 vCPUs (AMD EPYC).", "r²SCAN+rVV10 single point on a slab in our DFT code, with a search for lower electronic states, 2 runs (88 to 97 atoms): 112 to 221 s each on 16 vCPUs (AMD EPYC, Intel Xeon).", "optB88-vdW single point on a slab in our DFT code, with a search for lower electronic states, 2 runs (88 to 97 atoms): 32 to 90 s each on 16 vCPUs (AMD EPYC).", "RPBE single point on a slab in our DFT code, with a search for lower electronic states, 2 runs (88 to 97 atoms): 34 to 40 s each on 16 vCPUs (AMD EPYC).", "searches for saddles and their ends with a learned potential, and not DFT (97 atoms): 20 s on one shared H100.", "rev-vdW-DF2 force constants of an adsorbate by finite differences in our DFT code, 2 runs (97 atoms): 769 to 918 s each on 16 vCPUs (AMD EPYC)."]}